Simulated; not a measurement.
{"formula": "LaFe4Sb12", "space_group": "Im-3", "property": "the elastic constants, and the bulk, shear and Young's moduli", "method": {"name": "small strains, starting from the crystal as relaxed in rVV10", "program": "VASP 6.6.1", "run_in": "rVV10", "as_run": ["VASP strained the relaxed crystal, in rVV10."], "in_general": "The cell is strained slightly along each independent direction, its atoms are relaxed, and the elastic constants are read from the stresses, in the ground state's own method and magnetic order. The moduli are Hill's means for a dense polycrystal at 0 K. They say how a perfect crystal gives at first, and nothing of when it yields or breaks. Our DFT code, VASP or ABINIT gives the forces and stresses, and our own scripts fit the constants to them. Outside our DFT code they also relax the atoms, and they correct VASP's stress for its cutoff."}, "notes": ["VASP strained the relaxed crystal, in rVV10."], "values": {"bulk_modulus_in_GPa": 80, "shear_modulus_in_GPa": 53, "Young's_modulus_in_GPa": 131}, "structure": {"cell": {"a": 9.296}, "sites": [["La", "2a", 0, 0, 0], ["Fe", "8c", 0.25, 0.25, 0.25], ["Sb", "24g", 0, 0.162, 0.3349]], "relaxed_in": "rVV10", "starting_structure": "a calculated one from the Materials Project"}, "notes_on_the_results": {"notes": ["Elastic constants in GPa (atoms relaxed under strains of about 2%): C₁₁ = 176, C₁₂ = 32.6, C₄₄ = 43.7.", "A polycrystal, by Hill's mean: bulk modulus 80.5 GPa, shear modulus 53.4 GPa, Young's modulus 131 GPa, Poisson's ratio 0.23."]}, "run_times": {"this_calculation": ["The learned potential PET-OMat, finite-difference Hessian to precondition DFT's relaxation, 3 runs (17 atoms): 11 to 14 s each on 4 vCPUs (AMD EPYC), summing to 38 s.", "VASP, rVV10 relaxation in a fixed cell for the elastic constants, 3 runs (17 atoms, 7×7×7 k-mesh, spin-polarised, 3 steps): 23 min to 2.3 h each on 32 vCPUs, summing to 4.2 h.", "Together these used 134 vCPU-hours."]}}